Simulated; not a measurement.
{"material": "amorphous Si₀.₈Dy₀.₂O₁.₉ on 4H-SiC", "family": "amorphous insulators on GaN and silicon carbide", "design": {"channel": "4H-SiC", "host": "Si", "guest": "Dy", "share": 0.2, "nitrogen": 0}, "what": "one periodic stack of amorphous Si₀.₈Dy₀.₂O₁.₉ and 4H-SiC(0001), with two interfaces", "formula": "Dy8C120H24O88Si152", "method": "Quenched from the melt with the learned potential PET-MAD, and partly relaxed in r²SCAN (our DFT code) with the channel's inner planes held. The barriers use this stack's line-up, HSE06 edges for the channel, and dielectric-dependent PBE0 edges for the vibrating glass. The channel is two mirrored halves, whose backs are capped with hydrogen and face each other across a gap.", "check_against_measurements": {"summary": "Barriers for holes were compared with 18 photoemission values from three groups, mostly of simple oxides on GaN. A change of insulator within one group's values was 0.63 eV off, against 1.03 eV for predicting no change, but among the metal oxides alone it was hardly better than predicting no change. Barriers for electrons failed the same check (1.6 eV off, no better than no change), and oxynitrides, the interface's own dipole and the other properties are unchecked.", "properties": {"barrier for holes": {"bar": "missed, with an error in a change of 0.63 eV, where 0.5 was allowed and predicting no change gives 1.03", "least_change_taken_as_resolved": "0.65 eV"}}, "failed": {"barrier for electrons": "an error in a change of 1.63 eV, against a bar of 0.50 and 1.60 for predicting no change"}}, "known_limit": "Against 12 measured cases on GaN and SiC, ten of this method's conduction edges were within about 0.8 eV, as often high as low. MgO's was about 3 eV too low, and that of an oxide of Al and Ti 1.5 eV too high. So a change in the barrier for electrons between insulators was no better than predicting none. Where our DFT code holds a lanthanide's 4f shell in the core, it uses pslibrary's PAW files with an added f projector. That projector was set by agreement with VASP, so a repeat in VASP isn't wholly independent.", "caveats": ["The learned potential treated Dy as Y. DFT has Dy with its 4f shell in the core, so the edges leave out any 4f levels.", "By our own rule, a cell is partly crystallised if its cations' strongest Bragg peak is over half a perfect crystal's. Glassy ones have 0.15 to 0.4 of it, and some lie between.", "The hybrid's gaps of these glasses can miss those of real films by about 2 eV either way. Silica's is 9.9 eV against a measured 8.9 (Afanas'ev and Stesmans, 2000), and MgO's barriers on GaN are 2.3 eV for holes and 0.1 for electrons, against a measured 1.2 and 2.8 (Supardan and colleagues, 2019)."], "against_photoemission": "This very pair wasn't compared. In the check's SiO₂ on 4H-SiC, the insulator's conduction edge over the channel's valence edge is 0.13 eV above one group's measured value, and the barrier for holes is 0.88 eV above one group's measured value. This design may miss by another amount.", "quench_ps": 14.1, "partly_crystallised": false, "strongest_bragg_peak_of_the_cations": 0.237, "barriers_ev": {"electrons": 2.065, "holes": 3.066}, "r2scan_gap_at_one_k_point_ev": 3.054, "largest_force_left_ev_angstrom": 0.08, "structure_from_learned_potential": {"lattice_angstrom": [[9.228, 5.328, 0.0], [-9.228, 5.328, 0.0], [0.0, 0.0, 49.084]], "sites_fractional": [["Si", 0.0005, 0.5033, 0.5584], ["Si", 0.1664, 0.8279, 0.5605], ["Si", 0.0002, 0.9983, 0.5587], ["Si", 0.1679, 0.3387, 0.5599], ["Si", 0.344, 0.6734, 0.5582], ["Si", 0.33, 0.1695, 0.5597], ["Si", 0.4994, 0.5042, 0.557], ["Si", 0.6698, 0.8447, 0.5589], ["Si", 0.4985, 0.0049, 0.5572], ["Si", 0.6653, 0.3371, 0.5564], ["Si", 0.8295, 0.6664, 0.558], ["Si", 0.8321, 0.1713, 0.5573], ["C", 0.1706, 0.6674, 0.5462], ["C", 0.327, 0.0, 0.5465], ["C", 0.1646, 0.1689, 0.5465], ["C", 0.3342, 0.5024, 0.5452], ["C", 0.5042, 0.8407, 0.5447], ["C", 0.4972, 0.335, 0.5452], ["C", 0.6666, 0.6734, 0.5458], ["C", 0.8369, 0.0051, 0.5455], ["C", 0.6661, 0.1715, 0.5447], ["C", 0.8337, 0.5027, 0.5449], ["C", 0.0004, 0.8305, 0.5467], ["C", 0.0004, 0.337, 0.5462], ["Si", 0.1675, 0.6671, 0.5074], ["Si", 0.3311, 0.9995, 0.5076], ["Si", 0.1662, 0.1671, 0.5076], ["Si", 0.3333, 0.5002, 0.507], ["Si", 0.5009, 0.8344, 0.5068], ["Si", 0.4988, 0.333, 0.5068], ["Si", 0.6666, 0.6683, 0.5071], ["Si", 0.834, 0.0008, 0.507], ["Si", 0.6666, 0.1675, 0.5066], ["Si", 0.8337, 0.5005, 0.5067], ["Si", 0.0005, 0.8326, 0.5075], ["Si", 0.0003, 0.3341, 0.5073], ["C", 0.1667, 0.5, 0.4943], ["C", 0.3333, 0.8333, 0.4943], ["C", 0.1667, 1.0, 0.4943], ["C", 0.3333, 0.3333, 0.4943], ["C", 0.5, 0.6667, 0.4943], ["C", 0.5, 0.1667, 0.4943], ["C", 0.6667, 0.5, 0.4943], ["C", 0.8333, 0.8333, 0.4943], ["C", 0.6667, 1.0, 0.4943], ["C", 0.8333, 0.3333, 0.4943], ["C", 0.0, 0.6667, 0.4943], ["C", 0.0, 0.1667, 0.4943], ["Si", 0.1667, 0.5, 0.4557], ["Si", 0.3333, 0.8333, 0.4557], ["Si", 0.1667, 1.0, 0.4557], ["Si", 0.3333, 0.3333, 0.4557], ["Si", 0.5, 0.6667, 0.4557], ["Si", 0.5, 0.1667, 0.4557], ["Si", 0.6667, 0.5, 0.4557], ["Si", 0.8333, 0.8333, 0.4557], ["Si", 0.6667, 1.0, 0.4557], ["Si", 0.8333, 0.3333, 0.4557], ["Si", 0.0, 0.6667, 0.4557], ["Si", 0.0, 0.1667, 0.4557], ["C", 0.1667, 0.6667, 0.4429], ["C", 0.3333, 0.0, 0.4429], ["C", 0.1667, 0.1667, 0.4429], ["C", 0.3333, 0.5, 0.4429], ["C", 0.5, 0.8333, 0.4429], ["C", 0.5, 0.3333, 0.4429], ["C", 0.6667, 0.6667, 0.4429], ["C", 0.8333, 0.0, 0.4429], ["C", 0.6667, 0.1667, 0.4429], ["C", 0.8333, 0.5, 0.4429], ["C", 0.0, 0.8333, 0.4429], ["C", 0.0, 0.3333, 0.4429], ["Si", 0.1667, 0.6667, 0.4044], ["Si", 0.3333, 0.0, 0.4044], ["Si", 0.1667, 0.1667, 0.4044], ["Si", 0.3333, 0.5, 0.4044], ["Si", 0.5, 0.8333, 0.4044], ["Si", 0.5, 0.3333, 0.4044], ["Si", 0.6667, 0.6667, 0.4044], ["Si", 0.8333, 0.0, 0.4044], ["Si", 0.6667, 0.1667, 0.4044], ["Si", 0.8333, 0.5, 0.4044], ["Si", 0.0, 0.8333, 0.4044], ["Si", 0.0, 0.3333, 0.4044], ["C", 1.0, 0.5, 0.3917], ["C", 0.1667, 0.8333, 0.3917], ["C", 0.0, 0.0, 0.3917], ["C", 0.1667, 0.3333, 0.3917], ["C", 0.3333, 0.6667, 0.3917], ["C", 0.3333, 0.1667, 0.3917], ["C", 0.5, 0.5, 0.3917], ["C", 0.6667, 0.8333, 0.3917], ["C", 0.5, 1.0, 0.3917], ["C", 0.6667, 0.3333, 0.3917], ["C", 0.8333, 0.6667, 0.3917], ["C", 0.8333, 0.1667, 0.3917], ["Si", 1.0, 0.5, 0.3531], ["Si", 0.1667, 0.8333, 0.3531], ["Si", 0.0, 0.0, 0.3531], ["Si", 0.1667, 0.3333, 0.3531], ["Si", 0.3333, 0.6667, 0.3531], ["Si", 0.3333, 0.1667, 0.3531], ["Si", 0.5, 0.5, 0.3531], ["Si", 0.6667, 0.8333, 0.3531], ["Si", 0.5, 1.0, 0.3531], ["Si", 0.6667, 0.3333, 0.3531], ["Si", 0.8333, 0.6667, 0.3531], ["Si", 0.8333, 0.1667, 0.3531], ["C", 0.1667, 0.6667, 0.3403], ["C", 0.3333, 0.0, 0.3403], ["C", 0.1667, 0.1667, 0.3403], ["C", 0.3333, 0.5, 0.3403], ["C", 0.5, 0.8333, 0.3403], ["C", 0.5, 0.3333, 0.3403], ["C", 0.6667, 0.6667, 0.3403], ["C", 0.8333, 0.0, 0.3403], ["C", 0.6667, 0.1667, 0.3403], ["C", 0.8333, 0.5, 0.3403], ["C", 0.0, 0.8333, 0.3403], ["C", 0.0, 0.3333, 0.3403], ["H", 0.1667, 0.6667, 0.3185], ["H", 0.3333, 0.0, 0.3185], ["H", 0.1667, 0.1667, 0.3185], ["H", 0.3333, 0.5, 0.3185], ["H", 0.5, 0.8333, 0.3185], ["H", 0.5, 0.3333, 0.3185], ["H", 0.6667, 0.6667, 0.3185], ["H", 0.8333, 0.0, 0.3185], ["H", 0.6667, 0.1667, 0.3185], ["H", 0.8333, 0.5, 0.3185], ["H", 0.0, 0.8333, 0.3185], ["H", 0.0, 0.3333, 0.3185], ["Si", 0.0045, 0.5074, 0.0005], ["Si", 0.1651, 0.8417, 0.0008], ["Si", 0.0042, 0.0052, 0.0001], ["Si", 0.1592, 0.3354, 0.9995], ["Si", 0.3328, 0.6675, 0.0028], ["Si", 0.3376, 0.1818, 0.9999], ["Si", 0.5025, 0.5093, 0.9992], ["Si", 0.6738, 0.8359, 0.0009], ["Si", 0.497, 0.9939, 0.998], ["Si", 0.6693, 0.3354, 0.9986], ["Si", 0.8359, 0.6673, 0.0012], ["Si", 0.83, 0.168, 0.9987], ["C", 0.1681, 0.6746, 0.0135], ["C", 0.3361, 0.0076, 0.0111], ["C", 0.1673, 0.1726, 0.0128], ["C", 0.3308, 0.4986, 0.0126], ["C", 0.5033, 0.8344, 0.0129], ["C", 0.5056, 0.3428, 0.0121], ["C", 0.6693, 0.6685, 0.0134], ["C", 0.8371, 0.0047, 0.0123], ["C", 0.6613, 0.1636, 0.0116], ["C", 0.8355, 0.501, 0.0129], ["C", 0.9991, 0.837, 0.0137], ["C", 0.9965, 0.3366, 0.0128], ["Si", 0.1663, 0.668, 0.0518], ["Si", 0.3347, 0.0019, 0.0507], ["Si", 0.1666, 0.1679, 0.0513], ["Si", 0.3328, 0.4988, 0.0513], ["Si", 0.5012, 0.8344, 0.0515], ["Si", 0.5013, 0.3353, 0.0509], ["Si", 0.6669, 0.6665, 0.0516], ["Si", 0.8342, 0.001, 0.0511], ["Si", 0.6651, 0.1656, 0.0505], ["Si", 0.8335, 0.4995, 0.0513], ["Si", 0.9996, 0.834, 0.0518], ["Si", 0.999, 0.3337, 0.0512], ["C", 0.1667, 0.5, 0.064], ["C", 0.3333, 0.8333, 0.064], ["C", 0.1667, 1.0, 0.064], ["C", 0.3333, 0.3333, 0.064], ["C", 0.5, 0.6667, 0.064], ["C", 0.5, 0.1667, 0.064], ["C", 0.6667, 0.5, 0.064], ["C", 0.8333, 0.8333, 0.064], ["C", 0.6667, 1.0, 0.064], ["C", 0.8333, 0.3333, 0.064], ["C", 0.0, 0.6667, 0.064], ["C", 0.0, 0.1667, 0.064], ["Si", 0.1667, 0.5, 0.1026], ["Si", 0.3333, 0.8333, 0.1026], ["Si", 0.1667, 1.0, 0.1026], ["Si", 0.3333, 0.3333, 0.1026], ["Si", 0.5, 0.6667, 0.1026], ["Si", 0.5, 0.1667, 0.1026], ["Si", 0.6667, 0.5, 0.1026], ["Si", 0.8333, 0.8333, 0.1026], ["Si", 0.6667, 1.0, 0.1026], ["Si", 0.8333, 0.3333, 0.1026], ["Si", 0.0, 0.6667, 0.1026], ["Si", 0.0, 0.1667, 0.1026], ["C", 0.1667, 0.6667, 0.1154], ["C", 0.3333, 0.0, 0.1154], ["C", 0.1667, 0.1667, 0.1154], ["C", 0.3333, 0.5, 0.1154], ["C", 0.5, 0.8333, 0.1154], ["C", 0.5, 0.3333, 0.1154], ["C", 0.6667, 0.6667, 0.1154], ["C", 0.8333, 0.0, 0.1154], ["C", 0.6667, 0.1667, 0.1154], ["C", 0.8333, 0.5, 0.1154], ["C", 0.0, 0.8333, 0.1154], ["C", 0.0, 0.3333, 0.1154], ["Si", 0.1667, 0.6667, 0.1539], ["Si", 0.3333, 0.0, 0.1539], ["Si", 0.1667, 0.1667, 0.1539], ["Si", 0.3333, 0.5, 0.1539], ["Si", 0.5, 0.8333, 0.1539], ["Si", 0.5, 0.3333, 0.1539], ["Si", 0.6667, 0.6667, 0.1539], ["Si", 0.8333, 0.0, 0.1539], ["Si", 0.6667, 0.1667, 0.1539], ["Si", 0.8333, 0.5, 0.1539], ["Si", 0.0, 0.8333, 0.1539], ["Si", 0.0, 0.3333, 0.1539], ["C", 1.0, 0.5, 0.1666], ["C", 0.1667, 0.8333, 0.1666], ["C", 0.0, 0.0, 0.1666], ["C", 0.1667, 0.3333, 0.1666], ["C", 0.3333, 0.6667, 0.1666], ["C", 0.3333, 0.1667, 0.1666], ["C", 0.5, 0.5, 0.1666], ["C", 0.6667, 0.8333, 0.1666], ["C", 0.5, 1.0, 0.1666], ["C", 0.6667, 0.3333, 0.1666], ["C", 0.8333, 0.6667, 0.1666], ["C", 0.8333, 0.1667, 0.1666], ["Si", 1.0, 0.5, 0.2052], ["Si", 0.1667, 0.8333, 0.2052], ["Si", 0.0, 0.0, 0.2052], ["Si", 0.1667, 0.3333, 0.2052], ["Si", 0.3333, 0.6667, 0.2052], ["Si", 0.3333, 0.1667, 0.2052], ["Si", 0.5, 0.5, 0.2052], ["Si", 0.6667, 0.8333, 0.2052], ["Si", 0.5, 1.0, 0.2052], ["Si", 0.6667, 0.3333, 0.2052], ["Si", 0.8333, 0.6667, 0.2052], ["Si", 0.8333, 0.1667, 0.2052], ["C", 0.1667, 0.6667, 0.218], ["C", 0.3333, 0.0, 0.218], ["C", 0.1667, 0.1667, 0.218], ["C", 0.3333, 0.5, 0.218], ["C", 0.5, 0.8333, 0.218], ["C", 0.5, 0.3333, 0.218], ["C", 0.6667, 0.6667, 0.218], ["C", 0.8333, 0.0, 0.218], ["C", 0.6667, 0.1667, 0.218], ["C", 0.8333, 0.5, 0.218], ["C", 0.0, 0.8333, 0.218], ["C", 0.0, 0.3333, 0.218], ["H", 0.1667, 0.6667, 0.2398], ["H", 0.3333, 0.0, 0.2398], ["H", 0.1667, 0.1667, 0.2398], ["H", 0.3333, 0.5, 0.2398], ["H", 0.5, 0.8333, 0.2398], ["H", 0.5, 0.3333, 0.2398], ["H", 0.6667, 0.6667, 0.2398], ["H", 0.8333, 0.0, 0.2398], ["H", 0.6667, 0.1667, 0.2398], ["H", 0.8333, 0.5, 0.2398], ["H", 0.0, 0.8333, 0.2398], ["H", 0.0, 0.3333, 0.2398], ["O", 0.0646, 0.3668, 0.7069], ["O", 0.951, 0.5678, 0.7925], ["O", 0.0273, 0.5286, 0.9671], ["Si", 0.5579, 0.3319, 0.8921], ["O", 0.4007, 0.0887, 0.6349], ["O", 0.989, 0.7421, 0.751], ["O", 0.2093, 0.6314, 0.6296], ["O", 0.3271, 0.1825, 0.5926], ["O", 0.705, 0.9789, 0.7834], ["O", 0.5961, 0.1445, 0.7659], ["O", 0.1444, 0.4985, 0.9226], ["O", 0.1334, 0.3367, 0.9666], ["Si", 0.7745, 0.8833, 0.7729], ["O", 0.4968, 0.014, 0.5894], ["O", 0.6846, 0.8247, 0.9678], ["O", 0.8023, 0.642, 0.5915], ["O", 0.6384, 0.0271, 0.6307], ["O", 0.8468, 0.6651, 0.9682], ["Si", 0.857, 0.787, 0.6727], ["O", 0.4859, 0.3217, 0.9221], ["O", 0.4654, 0.6865, 0.7591], ["Si", 0.9436, 0.4128, 0.7125], ["O", 0.6334, 0.4607, 0.6349], ["O", 0.0813, 0.2215, 0.791], ["O", 0.5673, 0.558, 0.7246], ["O", 0.5182, 0.3003, 0.7348], ["O", 0.312, 0.358, 0.6977], ["Si", 0.3276, 0.2301, 0.935], ["Si", 0.5842, 0.838, 0.6782], ["Si", 0.8673, 0.8274, 0.826], ["O", 0.8934, 0.061, 0.6292], ["O", 0.822, 0.1642, 0.9662], ["O", 0.4171, 0.2643, 0.8717], ["O", 0.8381, 0.3858, 0.65], ["Si", 0.904, 0.5806, 0.7605], ["Si", 0.1041, 0.9451, 0.947], ["O", 0.6577, 0.5006, 0.8814], ["Dy", 0.4003, 0.8715, 0.6235], ["O", 0.9817, 0.7678, 0.8273], ["O", 0.9815, 0.545, 0.6916], ["Dy", 0.0652, 0.4001, 0.8744], ["O", 0.9619, 0.2541, 0.9156], ["O", 0.9821, 0.8366, 0.926], ["Si", 0.0827, 0.6419, 0.614], ["O", 0.5787, 0.2349, 0.6756], ["Si", 0.8586, 0.6777, 0.9355], ["O", 0.0141, 0.5308, 0.8411], ["O", 0.2351, 0.0575, 0.9278], ["Si", 0.3519, 0.3496, 0.854], ["O", 0.5158, 0.5085, 0.5913], ["Si", 0.56, 0.7073, 0.732], ["O", 0.4984, 0.7466, 0.9306], ["O", 0.1122, 0.1841, 0.7347], ["Si", 0.3104, 0.1676, 0.6262], ["Si", 0.077, 0.1715, 0.8237], ["O", 0.0198, 0.2684, 0.8387], ["Si", 0.6598, 0.5607, 0.8509], ["O", 0.0278, 0.0114, 0.9667], ["Si", 0.8994, 0.5415, 0.6632], ["O", 0.3056, 0.043, 0.7501], ["O", 0.7857, 0.2706, 0.708], ["Si", 0.3566, 0.5251, 0.7713], ["O", 0.3267, 0.6648, 0.9699], ["O", 0.3406, 0.22, 0.9677], ["O", 0.6607, 0.3588, 0.5902], ["Dy", 0.037, 0.4158, 0.803], ["O", 0.9946, 0.5136, 0.5918], ["O", 0.1451, 0.064, 0.6356], ["Si", 0.5693, 0.4534, 0.7498], ["Si", 0.7549, 0.026, 0.6108], ["O", 0.9885, 0.8771, 0.693], ["Dy", 0.763, 0.2629, 0.9346], ["O", 0.7755, 0.7833, 0.7974], ["O", 0.4948, 0.4861, 0.8399], ["O", 0.2444, 0.7588, 0.9311], ["O", 0.1818, 0.3588, 0.5924], ["O", 0.2698, 0.5239, 0.7972], ["Si", 0.4738, 0.1316, 0.7441], ["O", 0.8142, 0.1677, 0.5906], ["O", 0.4754, 0.9511, 0.9637], ["Si", 0.3937, 0.7926, 0.9475], ["O", 0.2417, 0.2257, 0.8322], ["Si", 0.7392, 0.1459, 0.7774], ["O", 0.378, 0.6868, 0.5905], ["O", 0.4584, 0.4478, 0.7729], ["O", 0.501, 0.7574, 0.7068], ["O", 0.9943, 0.972, 0.5913], ["O", 0.1533, 0.8557, 0.9676], ["Si", 0.9254, 0.5956, 0.825], ["Dy", 0.5143, 0.4005, 0.6778], ["Si", 0.658, 0.5027, 0.604], ["O", 0.9494, 0.9853, 0.7651], ["O", 0.68, 0.3383, 0.966], ["O", 0.937, 0.5812, 0.9245], ["O", 0.2441, 0.4479, 0.7459], ["Dy", 0.6464, 0.2362, 0.6302], ["O", 0.794, 0.6074, 0.6748], ["Dy", 0.3262, 0.5111, 0.621], ["O", 0.9925, 0.6562, 0.6389], ["Si", 0.984, 0.9789, 0.6243], ["O", 0.7457, 0.7389, 0.8495], ["O", 0.4772, 0.758, 0.6529], ["Si", 0.0945, 0.6042, 0.9377], ["Si", 0.0093, 0.1574, 0.7612], ["O", 0.8099, 0.2557, 0.8015], ["O", 0.7026, 0.6604, 0.9269], ["O", 0.6579, 0.2607, 0.8964], ["Si", 0.5962, 0.6887, 0.947], ["O", 0.263, 0.4116, 0.8702], ["O", 0.5086, 0.5424, 0.9659], ["Si", 0.633, 0.1468, 0.6952], ["O", 0.8828, 0.195, 0.7556], ["O", 0.7302, 0.515, 0.7613], ["Dy", 0.0918, 0.9426, 0.732], ["O", 0.8944, 0.8293, 0.6406], ["O", 0.7176, 0.8056, 0.6788], ["Si", 0.1951, 0.3478, 0.7188], ["O", 0.9475, 0.4756, 0.7434], ["O", 0.7221, 0.8184, 0.7427], ["O", 0.9632, 0.0018, 0.8284], ["O", 0.3587, 0.3245, 0.6407], ["O", 0.2314, 0.298, 0.9236], ["O", 0.5071, 0.0641, 0.7175], ["O", 0.7543, 0.5122, 0.8319], ["Si", 0.1094, 0.3337, 0.934], ["O", 0.6878, 0.8767, 0.5922], ["O", 0.1619, 0.7976, 0.5949], ["O", 0.6436, 0.0119, 0.6821]]}, "structure_after_r2scan": {"lattice_angstrom": [[9.228, 5.328, 0.0], [-9.228, 5.328, 0.0], [0.0, 0.0, 49.084]], "sites_fractional": [["Si", 1.0, 0.4991, 0.558], ["Si", 0.1657, 0.8234, 0.5605], ["Si", 0.0001, 0.9943, 0.5586], ["Si", 0.1677, 0.3349, 0.5599], ["Si", 0.3438, 0.6693, 0.5581], ["Si", 0.3296, 0.1652, 0.5594], ["Si", 0.4996, 0.5002, 0.5569], ["Si", 0.6692, 0.8394, 0.5584], ["Si", 0.4991, 0.0016, 0.5575], ["Si", 0.6656, 0.3336, 0.5557], ["Si", 0.829, 0.6624, 0.558], ["Si", 0.8319, 0.1662, 0.5578], ["C", 0.1703, 0.6639, 0.5461], ["C", 0.3276, 0.9965, 0.5468], ["C", 0.1643, 0.1652, 0.5466], ["C", 0.3342, 0.499, 0.5453], ["C", 0.5038, 0.8375, 0.5447], ["C", 0.4969, 0.3313, 0.5451], ["C", 0.6663, 0.6695, 0.5457], ["C", 0.8368, 0.0014, 0.5455], ["C", 0.6668, 0.168, 0.5449], ["C", 0.8339, 0.4998, 0.5447], ["C", 0.0002, 0.8271, 0.5467], ["C", 0.9995, 0.3326, 0.5464], ["Si", 0.1676, 0.6665, 0.5074], ["Si", 0.3311, 0.9986, 0.5077], ["Si", 0.166, 0.1665, 0.5077], ["Si", 0.3334, 0.4997, 0.507], ["Si", 0.5008, 0.834, 0.5068], ["Si", 0.4985, 0.3324, 0.5068], ["Si", 0.6665, 0.6677, 0.507], ["Si", 0.8341, 0.0004, 0.5071], ["Si", 0.6668, 0.1669, 0.5067], ["Si", 0.8338, 0.5002, 0.5066], ["Si", 0.0005, 0.8318, 0.5075], ["Si", 0.0, 0.3331, 0.5074], ["C", 0.1667, 0.5, 0.4943], ["C", 0.3333, 0.8333, 0.4943], ["C", 0.1667, 1.0, 0.4943], ["C", 0.3333, 0.3333, 0.4943], ["C", 0.5, 0.6667, 0.4943], ["C", 0.5, 0.1667, 0.4943], ["C", 0.6667, 0.5, 0.4943], ["C", 0.8333, 0.8333, 0.4943], ["C", 0.6667, 1.0, 0.4943], ["C", 0.8333, 0.3333, 0.4943], ["C", 0.0, 0.6667, 0.4943], ["C", 0.0, 0.1667, 0.4943], ["Si", 0.1667, 0.5, 0.4557], ["Si", 0.3333, 0.8333, 0.4557], ["Si", 0.1667, 1.0, 0.4557], ["Si", 0.3333, 0.3333, 0.4557], ["Si", 0.5, 0.6667, 0.4557], ["Si", 0.5, 0.1667, 0.4557], ["Si", 0.6667, 0.5, 0.4557], ["Si", 0.8333, 0.8333, 0.4557], ["Si", 0.6667, 1.0, 0.4557], ["Si", 0.8333, 0.3333, 0.4557], ["Si", 0.0, 0.6667, 0.4557], ["Si", 0.0, 0.1667, 0.4557], ["C", 0.1667, 0.6667, 0.4429], ["C", 0.3333, 0.0, 0.4429], ["C", 0.1667, 0.1667, 0.4429], ["C", 0.3333, 0.5, 0.4429], ["C", 0.5, 0.8333, 0.4429], ["C", 0.5, 0.3333, 0.4429], ["C", 0.6667, 0.6667, 0.4429], ["C", 0.8333, 0.0, 0.4429], ["C", 0.6667, 0.1667, 0.4429], ["C", 0.8333, 0.5, 0.4429], ["C", 0.0, 0.8333, 0.4429], ["C", 0.0, 0.3333, 0.4429], ["Si", 0.1667, 0.6667, 0.4044], ["Si", 0.3333, 0.0, 0.4044], ["Si", 0.1667, 0.1667, 0.4044], ["Si", 0.3333, 0.5, 0.4044], ["Si", 0.5, 0.8333, 0.4044], ["Si", 0.5, 0.3333, 0.4044], ["Si", 0.6667, 0.6667, 0.4044], ["Si", 0.8333, 0.0, 0.4044], ["Si", 0.6667, 0.1667, 0.4044], ["Si", 0.8333, 0.5, 0.4044], ["Si", 0.0, 0.8333, 0.4044], ["Si", 0.0, 0.3333, 0.4044], ["C", 1.0, 0.5, 0.3917], ["C", 0.1667, 0.8333, 0.3917], ["C", 0.0, 0.0, 0.3917], ["C", 0.1667, 0.3333, 0.3917], ["C", 0.3333, 0.6667, 0.3917], ["C", 0.3333, 0.1667, 0.3917], ["C", 0.5, 0.5, 0.3917], ["C", 0.6667, 0.8333, 0.3917], ["C", 0.5, 1.0, 0.3917], ["C", 0.6667, 0.3333, 0.3917], ["C", 0.8333, 0.6667, 0.3917], ["C", 0.8333, 0.1667, 0.3917], ["Si", 1.0, 0.5, 0.3531], ["Si", 0.1667, 0.8333, 0.3531], ["Si", 0.0, 0.0, 0.3531], ["Si", 0.1667, 0.3333, 0.3531], ["Si", 0.3333, 0.6667, 0.3531], ["Si", 0.3333, 0.1667, 0.3531], ["Si", 0.5, 0.5, 0.3531], ["Si", 0.6667, 0.8333, 0.3531], ["Si", 0.5, 1.0, 0.3531], ["Si", 0.6667, 0.3333, 0.3531], ["Si", 0.8333, 0.6667, 0.3531], ["Si", 0.8333, 0.1667, 0.3531], ["C", 0.1667, 0.6667, 0.3403], ["C", 0.3333, 0.0, 0.3403], ["C", 0.1667, 0.1667, 0.3403], ["C", 0.3333, 0.5, 0.3403], ["C", 0.5, 0.8333, 0.3403], ["C", 0.5, 0.3333, 0.3403], ["C", 0.6667, 0.6667, 0.3403], ["C", 0.8333, 0.0, 0.3403], ["C", 0.6667, 0.1667, 0.3403], ["C", 0.8333, 0.5, 0.3403], ["C", 0.0, 0.8333, 0.3403], ["C", 0.0, 0.3333, 0.3403], ["H", 0.1667, 0.6667, 0.3185], ["H", 0.3333, 0.0, 0.3185], ["H", 0.1667, 0.1667, 0.3185], ["H", 0.3333, 0.5, 0.3185], ["H", 0.5, 0.8333, 0.3185], ["H", 0.5, 0.3333, 0.3185], ["H", 0.6667, 0.6667, 0.3185], ["H", 0.8333, 0.0, 0.3185], ["H", 0.6667, 0.1667, 0.3185], ["H", 0.8333, 0.5, 0.3185], ["H", 0.0, 0.8333, 0.3185], ["H", 0.0, 0.3333, 0.3185], ["Si", 0.0029, 0.5045, 0.0007], ["Si", 0.1637, 0.8397, 0.0007], ["Si", 0.0022, 0.0024, 0.0002], ["Si", 0.1588, 0.3322, 0.9999], ["Si", 0.331, 0.6647, 0.0027], ["Si", 0.337, 0.1772, 0.0002], ["Si", 0.5011, 0.5064, 0.9994], ["Si", 0.6717, 0.8329, 0.0007], ["Si", 0.4947, 0.9904, 0.9979], ["Si", 0.6687, 0.3335, 0.9985], ["Si", 0.8342, 0.6651, 0.0014], ["Si", 0.8289, 0.1654, 0.9987], ["C", 0.1669, 0.6726, 0.0132], ["C", 0.3349, 0.0045, 0.0113], ["C", 0.1667, 0.1696, 0.0128], ["C", 0.3297, 0.4966, 0.0127], ["C", 0.5019, 0.8318, 0.0129], ["C", 0.5044, 0.3402, 0.012], ["C", 0.6682, 0.6665, 0.0135], ["C", 0.8353, 0.0021, 0.0122], ["C", 0.6602, 0.1614, 0.0114], ["C", 0.8346, 0.4993, 0.013], ["C", 0.9978, 0.8346, 0.0136], ["C", 0.9959, 0.3343, 0.0128], ["Si", 0.166, 0.6678, 0.0516], ["Si", 0.3344, 0.0012, 0.0507], ["Si", 0.1665, 0.1674, 0.0512], ["Si", 0.3325, 0.4984, 0.0513], ["Si", 0.5011, 0.8339, 0.0513], ["Si", 0.5013, 0.3351, 0.0508], ["Si", 0.6668, 0.6662, 0.0515], ["Si", 0.8338, 0.0005, 0.051], ["Si", 0.6647, 0.1651, 0.0504], ["Si", 0.8333, 0.4992, 0.0513], ["Si", 0.9994, 0.8335, 0.0516], ["Si", 0.9987, 0.3332, 0.0511], ["C", 0.1667, 0.5, 0.064], ["C", 0.3333, 0.8333, 0.064], ["C", 0.1667, 1.0, 0.064], ["C", 0.3333, 0.3333, 0.064], ["C", 0.5, 0.6667, 0.064], ["C", 0.5, 0.1667, 0.064], ["C", 0.6667, 0.5, 0.064], ["C", 0.8333, 0.8333, 0.064], ["C", 0.6667, 1.0, 0.064], ["C", 0.8333, 0.3333, 0.064], ["C", 0.0, 0.6667, 0.064], ["C", 0.0, 0.1667, 0.064], ["Si", 0.1667, 0.5, 0.1026], ["Si", 0.3333, 0.8333, 0.1026], ["Si", 0.1667, 1.0, 0.1026], ["Si", 0.3333, 0.3333, 0.1026], ["Si", 0.5, 0.6667, 0.1026], ["Si", 0.5, 0.1667, 0.1026], ["Si", 0.6667, 0.5, 0.1026], ["Si", 0.8333, 0.8333, 0.1026], ["Si", 0.6667, 1.0, 0.1026], ["Si", 0.8333, 0.3333, 0.1026], ["Si", 0.0, 0.6667, 0.1026], ["Si", 0.0, 0.1667, 0.1026], ["C", 0.1667, 0.6667, 0.1154], ["C", 0.3333, 0.0, 0.1154], ["C", 0.1667, 0.1667, 0.1154], ["C", 0.3333, 0.5, 0.1154], ["C", 0.5, 0.8333, 0.1154], ["C", 0.5, 0.3333, 0.1154], ["C", 0.6667, 0.6667, 0.1154], ["C", 0.8333, 0.0, 0.1154], ["C", 0.6667, 0.1667, 0.1154], ["C", 0.8333, 0.5, 0.1154], ["C", 0.0, 0.8333, 0.1154], ["C", 0.0, 0.3333, 0.1154], ["Si", 0.1667, 0.6667, 0.1539], ["Si", 0.3333, 0.0, 0.1539], ["Si", 0.1667, 0.1667, 0.1539], ["Si", 0.3333, 0.5, 0.1539], ["Si", 0.5, 0.8333, 0.1539], ["Si", 0.5, 0.3333, 0.1539], ["Si", 0.6667, 0.6667, 0.1539], ["Si", 0.8333, 0.0, 0.1539], ["Si", 0.6667, 0.1667, 0.1539], ["Si", 0.8333, 0.5, 0.1539], ["Si", 0.0, 0.8333, 0.1539], ["Si", 0.0, 0.3333, 0.1539], ["C", 1.0, 0.5, 0.1666], ["C", 0.1667, 0.8333, 0.1666], ["C", 0.0, 0.0, 0.1666], ["C", 0.1667, 0.3333, 0.1666], ["C", 0.3333, 0.6667, 0.1666], ["C", 0.3333, 0.1667, 0.1666], ["C", 0.5, 0.5, 0.1666], ["C", 0.6667, 0.8333, 0.1666], ["C", 0.5, 1.0, 0.1666], ["C", 0.6667, 0.3333, 0.1666], ["C", 0.8333, 0.6667, 0.1666], ["C", 0.8333, 0.1667, 0.1666], ["Si", 1.0, 0.5, 0.2052], ["Si", 0.1667, 0.8333, 0.2052], ["Si", 0.0, 0.0, 0.2052], ["Si", 0.1667, 0.3333, 0.2052], ["Si", 0.3333, 0.6667, 0.2052], ["Si", 0.3333, 0.1667, 0.2052], ["Si", 0.5, 0.5, 0.2052], ["Si", 0.6667, 0.8333, 0.2052], ["Si", 0.5, 1.0, 0.2052], ["Si", 0.6667, 0.3333, 0.2052], ["Si", 0.8333, 0.6667, 0.2052], ["Si", 0.8333, 0.1667, 0.2052], ["C", 0.1667, 0.6667, 0.218], ["C", 0.3333, 0.0, 0.218], ["C", 0.1667, 0.1667, 0.218], ["C", 0.3333, 0.5, 0.218], ["C", 0.5, 0.8333, 0.218], ["C", 0.5, 0.3333, 0.218], ["C", 0.6667, 0.6667, 0.218], ["C", 0.8333, 0.0, 0.218], ["C", 0.6667, 0.1667, 0.218], ["C", 0.8333, 0.5, 0.218], ["C", 0.0, 0.8333, 0.218], ["C", 0.0, 0.3333, 0.218], ["H", 0.1667, 0.6667, 0.2398], ["H", 0.3333, 0.0, 0.2398], ["H", 0.1667, 0.1667, 0.2398], ["H", 0.3333, 0.5, 0.2398], ["H", 0.5, 0.8333, 0.2398], ["H", 0.5, 0.3333, 0.2398], ["H", 0.6667, 0.6667, 0.2398], ["H", 0.8333, 0.0, 0.2398], ["H", 0.6667, 0.1667, 0.2398], ["H", 0.8333, 0.5, 0.2398], ["H", 0.0, 0.8333, 0.2398], ["H", 0.0, 0.3333, 0.2398], ["O", 0.0605, 0.3145, 0.7061], ["O", 0.9449, 0.5075, 0.7918], ["O", 0.0214, 0.5196, 0.9669], ["Si", 0.5602, 0.2932, 0.8923], ["O", 0.3968, 0.0727, 0.6343], ["O", 0.9891, 0.6842, 0.7498], ["O", 0.2128, 0.6209, 0.6291], ["O", 0.3264, 0.1732, 0.5925], ["O", 0.7068, 0.9163, 0.7836], ["O", 0.5881, 0.0667, 0.7637], ["O", 0.1298, 0.4827, 0.9227], ["O", 0.1312, 0.3267, 0.9669], ["Si", 0.7744, 0.8215, 0.772], ["O", 0.5014, 0.0107, 0.5899], ["O", 0.6811, 0.8193, 0.9675], ["O", 0.8009, 0.6344, 0.5914], ["O", 0.6367, 0.0093, 0.6312], ["O", 0.8437, 0.6614, 0.9682], ["Si", 0.862, 0.7538, 0.6711], ["O", 0.4883, 0.293, 0.9216], ["O", 0.4449, 0.6258, 0.7558], ["Si", 0.9383, 0.3597, 0.7112], ["O", 0.633, 0.4479, 0.6346], ["O", 0.0789, 0.1606, 0.7895], ["O", 0.5601, 0.4988, 0.7241], ["O", 0.51, 0.241, 0.7386], ["O", 0.3102, 0.3089, 0.698], ["Si", 0.3322, 0.2236, 0.9352], ["Si", 0.5839, 0.7947, 0.6767], ["Si", 0.871, 0.7707, 0.8248], ["O", 0.8874, 0.0367, 0.6304], ["O", 0.8211, 0.1612, 0.9661], ["O", 0.4231, 0.2166, 0.8711], ["O", 0.835, 0.3567, 0.6471], ["Si", 0.9005, 0.5235, 0.7598], ["Si", 0.0969, 0.94, 0.9469], ["O", 0.6561, 0.4614, 0.8812], ["Dy", 0.4032, 0.8551, 0.6228], ["O", 0.9829, 0.7085, 0.8271], ["O", 0.9751, 0.4937, 0.6907], ["Dy", 0.0635, 0.3416, 0.8729], ["O", 0.9805, 0.2302, 0.9149], ["O", 0.9767, 0.8278, 0.9259], ["Si", 0.0848, 0.631, 0.6138], ["O", 0.5818, 0.2032, 0.6741], ["Si", 0.8522, 0.67, 0.9356], ["O", 0.009, 0.4673, 0.8399], ["O", 0.2206, 0.0559, 0.9269], ["Si", 0.3538, 0.2956, 0.8526], ["O", 0.5159, 0.5014, 0.5914], ["Si", 0.5506, 0.6481, 0.7305], ["O", 0.4932, 0.7391, 0.9304], ["O", 0.1047, 0.1221, 0.7326], ["Si", 0.307, 0.152, 0.6258], ["Si", 0.0796, 0.1148, 0.8223], ["O", 0.0185, 0.2088, 0.8371], ["Si", 0.6587, 0.5107, 0.8499], ["O", 0.0218, 0.0058, 0.9668], ["Si", 0.8988, 0.5062, 0.6626], ["O", 0.3, 0.9772, 0.7506], ["O", 0.7804, 0.2186, 0.7067], ["Si", 0.3471, 0.469, 0.7707], ["O", 0.3223, 0.6576, 0.9698], ["O", 0.3434, 0.2084, 0.9676], ["O", 0.6607, 0.3523, 0.5895], ["Dy", 0.0291, 0.3529, 0.8016], ["O", 0.9947, 0.5059, 0.5915], ["O", 0.1425, 0.0492, 0.6356], ["Si", 0.5649, 0.3997, 0.7503], ["Si", 0.755, 0.0113, 0.6111], ["O", 0.9944, 0.8388, 0.6914], ["Dy", 0.7892, 0.2823, 0.9358], ["O", 0.7817, 0.7225, 0.796], ["O", 0.4949, 0.433, 0.8383], ["O", 0.239, 0.7487, 0.9308], ["O", 0.1827, 0.3534, 0.5924], ["O", 0.2629, 0.4684, 0.7969], ["Si", 0.467, 0.0708, 0.7438], ["O", 0.8135, 0.1554, 0.5914], ["O", 0.468, 0.9425, 0.9639], ["Si", 0.3893, 0.7857, 0.9474], ["O", 0.2447, 0.1705, 0.8309], ["Si", 0.7339, 0.0794, 0.7762], ["O", 0.3801, 0.6814, 0.5904], ["O", 0.4587, 0.4042, 0.7733], ["O", 0.4998, 0.7008, 0.7044], ["O", 0.9939, 0.9648, 0.5912], ["O", 0.152, 0.8548, 0.9673], ["Si", 0.9225, 0.5358, 0.8243], ["Dy", 0.5136, 0.3673, 0.6761], ["Si", 0.6582, 0.4945, 0.6039], ["O", 0.9472, 0.9243, 0.7633], ["O", 0.6829, 0.3373, 0.9659], ["O", 0.9293, 0.5713, 0.9249], ["O", 0.2269, 0.3763, 0.7471], ["Dy", 0.6402, 0.2142, 0.6268], ["O", 0.7974, 0.5745, 0.6746], ["Dy", 0.3317, 0.5026, 0.621], ["O", 0.9941, 0.6315, 0.64], ["Si", 0.9819, 0.96, 0.6242], ["O", 0.7465, 0.6882, 0.8479], ["O", 0.4816, 0.7223, 0.6503], ["Si", 0.0892, 0.5958, 0.9375], ["Si", 0.006, 0.0967, 0.7596], ["O", 0.8013, 0.1929, 0.7998], ["O", 0.6967, 0.652, 0.9266], ["O", 0.6666, 0.2314, 0.8981], ["Si", 0.5919, 0.6827, 0.9469], ["O", 0.2618, 0.3545, 0.8687], ["O", 0.5065, 0.5372, 0.966], ["Si", 0.6258, 0.1042, 0.693], ["O", 0.8767, 0.1301, 0.7544], ["O", 0.7282, 0.4646, 0.7607], ["Dy", 0.0919, 0.8852, 0.7309], ["O", 0.8989, 0.8056, 0.6392], ["O", 0.7229, 0.772, 0.6775], ["Si", 0.1872, 0.2894, 0.7182], ["O", 0.9406, 0.416, 0.7427], ["O", 0.7112, 0.7552, 0.7425], ["O", 0.9683, 0.9446, 0.8268], ["O", 0.3585, 0.3086, 0.6405], ["O", 0.2617, 0.3201, 0.9253], ["O", 0.4945, 0.0219, 0.7144], ["O", 0.7527, 0.4567, 0.832], ["Si", 0.1198, 0.3275, 0.9342], ["O", 0.6869, 0.8654, 0.592], ["O", 0.1618, 0.7888, 0.5953], ["O", 0.6332, 0.9644, 0.6815]]}, "definitions": "The barrier for holes is the channel's valence edge less the insulator's, and that for electrons is the insulator's conduction edge less the channel's. By our own rule, the glass's valence edge passes over one filled level for every 20 anions, which in oxides usually puts it 0.2 to 0.7 eV under the highest, and with nitrogen can put it further. Its conduction edge passes over up to as many empty levels that are spread over fewer than ten atoms.", "run_times": ["r²SCAN and HSE06 on the channel's crystal in our DFT code (8 atoms): 8 s on 16 vCPUs (Intel Xeon).", "melt, quench and vibrations of the glass with PET-MAD, 6 runs (116 atoms): 1,888 to 2,020 s each on 4 vCPUs (AMD EPYC).", "r²SCAN relaxation of the glass in our DFT code, 6 runs (116 atoms): 242 to 491 s each on 16 vCPUs (AMD EPYC, Intel Xeon).", "levels of the glass in our DFT code, once with HSE06 and twice with dielectric-dependent PBE0, 6 runs (116 atoms): 271 to 498 s each on 16 vCPUs (AMD EPYC, Intel Xeon).", "melt and quench of the insulator on the channel with PET-MAD, 10 runs (296 atoms): 737 to 2,373 s each on 16 vCPUs (AMD EPYC, Intel Xeon).", "r²SCAN relaxation of the stack in our DFT code, 10 runs (392 atoms): 191 to 726 s each on 16 vCPUs (AMD EPYC, Intel Xeon)."]}